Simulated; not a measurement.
{"formula": "RbEuO2", "space_group": "R-3m", "property": "band gap and magnetic moments under pressure", "method": {"name": "r²SCAN, from cells of slightly less and more volume with the shape and atoms relaxed, at 0 K", "program": "dft", "known_error": "In our tests of r²SCAN on nine mostly stiff crystals without moments, the gap's dE/d ln V was on average 1.0 eV from the measured one and its dE/dP 7 meV per GPa, though a soft crystal's error per GPa can be many times that, and those tests say nothing of a magnet's slopes."}, "notes": ["The remaining notes are on the crystal's structure and ground state.", "r²SCAN puts Eu's filled 4f levels too high, which narrows the gap of a compound of divalent Eu or closes it, and its volume can be 5% too small. It also binds trivalent Eu too weakly, by about 0.6 eV for each Eu atom beyond its usual error, in our test against measurement.", "Beside the open 4f shell of trivalent Ce, Eu or Yb, the gap in r²SCAN usually opens at the 4f levels, and was 4 to 8 times too narrow in our tests on five oxides.", "r²SCAN can choose the wrong magnetic order, or give one to a crystal that really has none."], "caution": "Some of these results are doubtful; see the notes after them.", "values": {"gap_slope_with_pressure_meV_per_GPa": 2.7, "gap_slope_with_log_volume_eV": -0.21, "least_direct_gap_slope_with_log_volume_eV": -1.06, "log_moment_slope_with_log_volume": 0.09, "hydrostatic_bulk_modulus_GPa": 77.1}, "structure": {"cell": {"a": 3.581, "c": 19.412}, "sites": [["Rb", "3a", 0, 0, 0], ["Eu", "3b", 0, 0, 0.5], ["O", "6c", 0, 0, 0.2258]], "relaxed_in": "r²SCAN", "starting_structure": "a measured one from the Crystallography Open Database"}, "ground_state": {"method": "r²SCAN", "program": "dft", "energy_above_hull_meV_per_atom": 0, "band_gap_eV": 0.26, "magnetic_order": "ferromagnetic", "kind_of_order_is_decided_in_this_method": false}, "notes_on_the_results": {"notes": ["With 1% less and more volume (steps of 0.01 in ln V), and the shape and atoms relaxed, in the same magnetic order, the pressure changes by +0.79 and −0.75 GPa, which is a bulk modulus of 77.1 GPa. Each 1% of volume changes a by 0.28% and c by 0.44%.", "The r²SCAN gap changes by +2 meV when squeezed and by −2 meV when stretched, so dE/d ln V is −0.21 eV and dE/dP is 2.7 meV per GPa.", "The least direct gap changes by +11 meV when squeezed and by −11 meV when stretched, so its dE/d ln V is −1.06 eV and its dE/dP is 13.8 meV per GPa.", "The integral of the spin density's size, which is 1.61 μB per atom, changes by −0.09% when squeezed and by +0.09% when stretched, so d ln m/d ln V is 0.09. The net moment doesn't change.", "A slope of under 1 eV in the volume is within the method's error, so even its sign is unsure.", "The remaining notes are on the crystal's structure and ground state.", "Its Eu has a moment of about 6 μB, which marks it as trivalent, or nearly so. The real trivalent ion has no moment in its ground state, since its orbital moment, which is left out here, cancels its spin. r²SCAN also puts its one empty majority-spin 4f level at or just above the Fermi level, which closes any real gap or makes it far too narrow.", "The magnetic order is undecided, since the lowest states are too close to rank with confidence."]}, "run_times": {"this_property": ["r²SCAN relaxation in a fixed cell, 5 runs (4 atoms, 578 k-points, spin-polarised): from 16 s (1 step) to 31 s (3 steps) on 4 vCPUs (Intel Xeon), summing to 1.9 min.", "r²SCAN single point with band energies, 3 runs (4 atoms, 578 k-points, bands at 184 k-points, spin-polarised): 18 s each on 4 vCPUs (Intel Xeon), summing to 54 s.", "Together these used 11 vCPU-minutes."]}}